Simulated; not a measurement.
{"formula": "Zr2NiAs2", "space_group": "P6_3/mmc", "property": "relaxed structure and formation energy", "method": {"name": "r²SCAN", "program": "dft", "known_error": "On compounds other than oxides and halides in our tests, it missed measured formation enthalpies by 0.06 eV per atom and volumes by 1.6% on average. Its competing phases and elements may have used any of our builds. Put on one zero, their energies agreed within 0.13 meV per atom in nine of ten, but about one magnetic run in fifty ended in another state."}, "notes": ["A learned potential took the relaxation's first steps, and DFT finished it. No distortion of lower symmetry was looked for, except any that an order of spins or orbitals brings, so the crystal may be unstable against one.", "The hull is built from a list of measured and predicted phases of these elements, in the same method. Most of those were relaxed by a learned potential and then loosely by DFT, which in a few left the potential's cell as it was.", "In our tests the cohesive energies of 22 transition metals missed by 0.4 eV per atom on average, and a compound carries its elements' errors in proportion.", "The states at the Fermi level are averaged over about 0.1 eV.", "A label such as As1 counts that element's sites, in the structure's order.", "The formation energy is relative to ω-Zr (lower in r²SCAN than its usual form), ferromagnetic fcc Ni and black As (not its usual form).", "Our list of phases has no other structure of this formula, so none was compared."], "values": {"formation_energy_eV_per_atom": -1.142, "energy_above_hull_meV_per_atom": 0, "cohesive_energy_eV_per_atom": 5.5, "band_gap_eV": 0.0, "states_at_fermi_level_per_eV_per_atom": 0.16, "unenhanced_sommerfeld_coefficient_mJ_per_K2_per_mol_of_atoms": 0.38, "density_g_per_cm3": 7.41, "volume_Å3_per_atom": 17.52, "magnetic_order": "none", "dimensions_of_bonding": 3, "is_polar": false, "nearest_neighbours_Å": {"Ni–As": 2.26, "Zr–As": 2.7}, "neighbours": {"Zr": "6 As (3 at 2.70 and 3 at 2.90 Å), 3 Ni at 2.90 Å and 4 Zr (1 at 3.65 and 3 at 3.73 Å) [ZrAs₆ octahedron, angles 85 to 93°]", "Ni": "3 As at 2.26 Å and 6 Zr at 2.90 Å [NiAs₃ trigonal plane]", "As1": "6 Zr at 2.70 Å", "As2": "3 Ni at 2.26 Å and 6 Zr at 2.90 Å"}, "shortest_distances_of_other_pairs_Å": {"Ni–Ni": 3.91}, "lowest_mixture_of_other_formulas": [{"formula": "ZrNiAs", "space_group": "Imm2", "share_of_atoms": 0.6, "formation_energy_eV_per_atom": -0.962, "structure_is_from": "Alexandria"}, {"formula": "ZrAs", "space_group": "P6_3/mmc", "share_of_atoms": 0.4, "formation_energy_eV_per_atom": -1.332, "structure_is_from": "the Materials Project"}], "energy_above_that_mixture_meV_per_atom": -32}, "structure": {"cell": {"a": 3.906, "c": 13.258}, "sites": [["Zr", "4f", "1/3", "2/3", 0.6122], ["Ni", "2b", 0, 0, 0.25], ["As", "2a", 0, 0, 0], ["As", "2c", "1/3", "2/3", 0.25]], "relaxed_in": "r²SCAN", "before_relaxation": {"source": "a calculated one from the Materials Project", "space_group": "P6_3/mmc", "cell": {"a": 3.908, "c": 13.235}, "sites": [["Zr", "4f", "1/3", "2/3", 0.6122], ["Ni", "2b", 0, 0, 0.25], ["As", "2a", 0, 0, 0], ["As", "2c", "1/3", "2/3", 0.25]]}}, "notes_on_the_results": {"notes": ["Through its 6 As, Zr shares a face with 1 Zr, edges with 9 Zr and 3 Ni, and corners with 9 Zr (Zr–As–Zr 134 to 180°) and 3 Ni. Through its 3 As, Ni shares edges with 6 Zr, and corners with 6 Zr and 6 Ni (Ni–As–Ni 120°).", "The relaxed crystal is itself among the listed phases, one from the Materials Project, and the Materials Project or the COD lists a sample in its space group.", "No lower state came from starting with parallel spins.", "It has no gap, as the valence and conduction bands overlap, by at least 0.62 eV."]}, "run_times": {"relaxation_and_ground_state": ["r²SCAN single point, 5 runs (10 atoms): from 6 s (243 k-points, light settings) to 15 s (676 k-points) on 4 vCPUs (AMD EPYC), summing to 49 s.", "r²SCAN relaxation (10 atoms, 300 k-points, 5 steps): 10 s on 16 vCPUs (AMD EPYC).", "r²SCAN single point with band energies, 2 runs (10 atoms, 300 k-points): 12 s (bands at 123 k-points) and 15 s (bands at 360 k-points) on 16 vCPUs (AMD EPYC).", "r²SCAN single point with band energies, 2 runs (10 atoms, 300 k-points): 8 s (bands at 12 k-points) and 20 s (bands at 34 k-points) on 4 vCPUs (AMD EPYC).", "Together these used 15 vCPU-minutes."]}}